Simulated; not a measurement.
{"formula": "GaN", "space_group": "Fm-3m", "property": "band gap", "method": {"name": "HSE06, without phonons or spin–orbit coupling, but for the values that name the coupling", "program": "dft", "known_error": "In our tests on 150 semiconductors to which it gave 1 to 4 eV, HSE06 missed the measured gap by 0.3 eV on average, and was up to about 1 eV too narrow in ionic ones."}, "notes": ["HSE06's band edges were sought on its k-mesh, at points where the ground state's bands lie at or near their edges, and where its own levels pointed to a narrower gap. So a place that symmetry doesn't fix is usually taken from those bands, and is only rough.", "Coordinates of k are in the reciprocal axes of the conventional cell.", "The remaining notes are on the crystal's structure and ground state.", "A real form can lie above another if it is made at high pressure or temperature. DFT can also misrank two forms, as r²SCAN puts rutile above anatase, and hcp Co above bcc."], "structure": {"cell": {"a": 4.217}, "sites": [["Ga", "4a", 0, 0, 0], ["N", "4b", 0.5, 0.5, 0.5]], "relaxed_in": "r²SCAN", "starting_structure": "a calculated one from the Materials Project"}, "values": {"band_gap_eV": 1.9, "gap_type": "indirect", "valence_top_at": "near k = (0.35, 0.35, 0.02)", "conduction_bottom_at": "X", "least_direct_gap_eV": 4.15, "least_direct_gap_at": "Γ", "band_gap_with_spin_orbit_eV": 1.9}, "measured": ["Measured on GaN (wurtzite, P63mc): band gap 3.42 eV (300 K).", "Measured on GaN (P63mc): band gap 3.5 eV (bulk).", "Measured on GaN (2H, P63mc): band gap 3.39 eV (direct).", "Measured on GaN (2H, P63mc): band gap 3.4 eV.", "Measured on GaN (hexagonal, P63mc): band gap 3.36 eV (300 K).", "Measured on GaN (P63mc): band gap 3.4 eV (bulk)."], "ground_state": {"method": "r²SCAN", "program": "dft", "energy_above_hull_meV_per_atom": 475, "band_gap_eV": 1.16, "magnetic_order": "none"}, "notes_on_the_results": {"notes": ["Spin–orbit coupling doesn't change the gap in r²SCAN on this structure, and so is taken not to change HSE06's.", "The remaining notes are on the crystal's structure and ground state.", "The crystal lies 475 meV per atom above another structure of this formula, one from the Materials Project in space group P6_3mc."]}, "run_times": {"this_property": ["HSE06 single point with band energies (2 atoms, 9×9×9 k-mesh, bands at 3 k-points): 5 s on 16 vCPUs (AMD EPYC).", "r²SCAN+SOC single point with band energies (2 atoms, 8×8×8 k-mesh, with a search for the band edges over many further k-points): 6 s on 4 vCPUs (AMD EPYC).", "Together these used 1.7 vCPU-minutes.", "Of these, the runs added for a study of the band edges with spin–orbit coupling (methods run: r²SCAN+SOC) used 24 vCPU-seconds.", "A calculation may also rest on runs that weren't added for it."]}}